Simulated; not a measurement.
{"formula": "BaGe4O9", "space_group": "P321", "property": "point defect", "of": {"defect": "K on Ba's site"}, "method": {"name": "r²SCAN supercell at one k-point, searched from several starting structures in PBEsol, corrected for its size, and set against HSE06's band edges", "program": "VASP 6.6.1, with our DFT code for the band edges and the permittivity, and pydefect 0.10.1 for the correction", "known_error": "Twenty-four acceptors' levels were 0.26 eV from measured ones on average, and mostly too deep; formation energies were 0.5 eV off for Schottky and Frenkel pairs, nearly all in halides, and a like calculation of neutral oxygen vacancies was 0.8 eV off."}, "notes": ["Charges from +3 to −1 were calculated, in a supercell of 84 atoms whose images lie 9.5 Å apart. There, at one mean-value k-point, away from Γ, VASP relaxed 34 defect structures with PBEsol, and then, with r²SCAN, the best at each charge that the defect held. A relaxation stops, often at its first step in the second functional, once it is predicted to gain under 4 meV more in the first or 8 meV in the second, and that gain is counted. One that runs out of steps may have up to 50 meV left. The size correction (after Kumagai and Oba) uses a static permittivity of 9.8 to 12.0 by axis.", "This K has no valence electron left to give once the defect's charge is −1, so at +3 the further holes are on the host's atoms. Only the nearest neighbours are listed, so longer bonds may be left out.", "The remaining notes are on the crystal's structure and ground state.", "The gap in r²SCAN is typically 20 to 30% too narrow, by our tests."], "caution": "Some of these results are doubtful; see the notes after them.", "values": {"stable_charges": null, "transition_levels": null, "formation_energy_with_fermi_level_at_valence_band_top_eV": null, "formation_energy_with_fermi_level_in_mid_gap_eV": null}, "structure": {"cell": {"a": 11.649, "c": 4.755}, "sites": [["Ba", "3e", 0.332, 0, 0], ["Ge", "1a", 0, 0, 0], ["Ge", "2d", "1/3", "2/3", 0.1011], ["Ge", "3f", 0.821, 0, 0.5], ["Ge", "6g", 0.1498, 0.6625, 0.5916], ["O", "3f", 0.5179, 0, 0.5], ["O", "6g", 0.0636, 0.1518, 0.2352], ["O", "6g", 0.1115, 0.7868, 0.6916], ["O", "6g", 0.182, 0.5885, 0.8752], ["O", "6g", 0.2502, 0.5137, 0.3256]], "relaxed_in": "r²SCAN", "starting_structure": "a calculated one from the Materials Project"}, "ground_state": {"method": "r²SCAN", "program": "our DFT code", "energy_above_hull_meV_per_atom": 0, "magnetic_order": "none"}, "notes_on_the_results": {"notes": ["The perfect crystal gains by a distortion that a defect or a carrier set off in another calculation, so it is probably unstable at 0 K, and these numbers are for the undistorted form.", "The band edges are HSE06's, by our DFT code, 5.2 eV apart. Aligned by the mean electrostatic potential, HSE06's valence-band top lies 0.82 eV below r²SCAN's, and its conduction-band bottom 0.34 eV above r²SCAN's, whose gap is 4.04 eV with the supercell's settings. Unless it is said below, a deep level stays put while those edges move, so its depth changes by that edge's shift.", "The defect's levels aren't settled, since at a charge of +2 and +1 the whole cell rearranged. Started from the same rearrangement, the perfect supercell gains nothing that matters in PBEsol, so the rearrangement is the defect's own, and reaches too far for this cell.", "The study goes on without counting those runs of the defect, so none of the numbers below is settled. As the Fermi level rises through the gap, the defect's charge goes from +3 to 0, then −1. (+3/0) isn't settled: at a charge of +2, a state that holds its electron may be missing. Whatever that state's energy, the charges +3 and +1 cross 1.03 eV above the valence-band top and 4.16 eV below the conduction-band bottom. (0/−1) lies 1.40 eV above the valence-band top and 3.80 eV below the conduction-band bottom: its hole traps itself on a single O (one with 2 Ge and 1 K neighbours). That comes from the closed shell's own orbital, counted from the band edge, which avoids the self-interaction that spreads such a carrier. This level moves with that edge, so HSE06's shift is no part of its depth. A missing state could only deepen the acceptor level.", "At a charge of −1, it has 10 O at 2.73 to 3.33 Å, where Ba had 10 O at 2.73 to 3.22 Å. At a charge of +3, it has 9 O at 2.54 to 3.38 Å, where Ba had 10 O at 2.73 to 3.22 Å (of which 1 O is now 3.35 Å away), and lies 0.4 Å off the site, and one O atom has moved 1.8 Å off its site, and two O have formed a bond of 1.44 Å. At a charge of 0 the defect has the trapped hole. 65% of its orbital is on one O, with 21% on another O nearby. The first O's 2 bonds to Ge, of 1.75 to 1.86 Å, lengthen by 0.08 Å, and its bond to K, of 2.74 Å, lengthens by 0.12 Å. The O moves 0.23 Å out of the plane of those three. Farther out, one O at 2.92 Å moves most, by 0.43 Å.", "Formation energy, not settled: 0.78 eV with the Fermi level in mid-gap (0.12 eV at the valence-band top and −1.82 eV at the conduction-band bottom), under the conditions of growth that favour the defect most, with chemical potentials, counted from the elements at 0 K, of −3.06 eV for K and −6.44 eV for Ba, in equilibrium with O₂ gas at 1000 K and 1 bar, solid GeO₂ from the Materials Project and solid K₂BaGe₈O₁₈ from the Materials Project. Where the energy is below zero, the defect would form until it had moved the Fermi level.", "At a charge of 0 the defect can capture an electron from the conduction-band bottom, which frees 3.80 eV. Its luminescence isn't settled, since its levels aren't, so these numbers are only for information. The atoms then move, by 4.1 amu^½ Å in mass-weighted distance, and give 1.45 eV to phonons, so the emission peaks at 2.35 eV. Of that relaxation, 0.36 eV is the correction for the cell's size, mostly for the ions' polarisation beyond it. The motion and its forces are only those within the cell. By the forces that set off that motion, the phonons' mean energy is 58 meV, and so the Huang–Rhys factor is 25. That makes the band 0.68 eV wide at half its height in the cold, and 0.76 eV at 300 K. The two states' parabolas cross 0.95 eV up, which is the classical barrier to capture without light. Any error in HSE06's gap passes into these energies.", "At a charge of +3, +2 and +1 at least one starting structure didn't settle, or rearranged the whole cell, and is left out.", "These further numbers aren't settled. States at a charge of +2 and +1 aren't counted, since the whole cell rearranged. If they are counted, then by r²SCAN's own states, at +3, +2, +1 and −1, without the trapped one, (+3/+2) lies 0.21 eV above the valence-band top, (+2/−1) lies 1.02 eV above the valence-band top and the uncounted state at a charge of +1 misses being stable by 0.20 eV."]}, "run_times": {"this_property": ["Our DFT code, r²SCAN single point (42 atoms, 20 k-points): 28 s on 4 vCPUs (Intel Xeon 6975P-C).", "Our DFT code, HSE06 single point with band energies (42 atoms, 16 k-points, bands at 3 k-points): 3.6 min on 16 vCPUs (AMD EPYC).", "Our DFT code, r²SCAN single point with band energies (42 atoms, 45 k-points, bands at 4 k-points): 58 s on 4 vCPUs (Intel Xeon 6975P-C).", "Our DFT code, r²SCAN DFPT Γ-point phonons, permittivity and Born charges with their ground state (42 atoms, 20 k-points, further k-points of its own for the field's response): 2.7 min on 16 vCPUs (AMD EPYC).", "pydefect, finite-size charge corrections, 49 runs: 2 to 4 s each on 4 vCPUs, summing to 2.0 min.", "Its runs, timed or not, include those on the perfect crystal, and any on an element, but not those behind its hull of competing phases."]}}